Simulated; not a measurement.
{"formula": "Cs3HgMn2Br9", "space_group": "R3m", "property": "band gap", "method": {"name": "HSE06, without phonons or spin–orbit coupling, but for the values that name the coupling", "program": "dft", "known_error": "We have no test on such magnets, and in our tests on 44 magnetic insulators of 3d metals HSE06 missed the measured gap by 0.7 eV on average."}, "notes": ["Whether the gap is direct is judged in the zone of the magnetic cell, which is twice as large as the crystal's primitive cell and folds its bands.", "That is with the moments along c, and is only an estimate, since a magnet's band edges may be other states in the two methods.", "The remaining notes are on the crystal's structure and ground state.", "r²SCAN+U+rVV10 can choose the wrong magnetic order, or give one to a crystal that really has none."], "structure": {"cell": {"a": 7.649, "c": 29.12}, "sites": [["Cs", "3a", 0, 0, 0], ["Cs", "3a", 0, 0, 0.2222], ["Cs", "3a", 0, 0, 0.4461], ["Hg", "3a", 0, 0, 0.6089], ["Mn", "3a", 0, 0, 0.7219], ["Mn", "3a", 0, 0, 0.8337], ["Br", "9b", 0.1621, 0.8379, 0.7785], ["Br", "9b", 0.1667, 0.8333, 0.3354], ["Br", "9b", 0.1707, 0.8293, 0.5539]], "relaxed_in": "r²SCAN+U+rVV10 (U = 1.7 eV on Mn)", "starting_structure": "a calculated one, made by putting other elements into a structure from the Materials Project or the Crystallography Open Database and relaxing it with the learned potential PET-OMat"}, "values": {"band_gap_eV": 2.39, "gap_type": "direct", "least_direct_gap_eV": 2.39, "band_gap_with_spin_orbit_eV": 2.37, "sizes_of_the_largest_moments_within_atomic_spheres_μB": {"Mn": 4.55}}, "ground_state": {"method": "r²SCAN+U+rVV10", "program": "dft", "energy_above_hull_meV_per_atom": 11, "band_gap_eV": 1.76, "band_gap_with_spin_orbit_eV": 1.73, "magnetic_order": "antiferromagnetic"}, "notes_on_the_results": {"notes": ["The gap with spin–orbit coupling is HSE06's, less the 0.02 eV that the coupling takes from the gap in r²SCAN+U+rVV10 on this structure."]}, "run_times": {"this_property": ["HSE06 single point with band energies (30 atoms, 9 k-points, bands at 5 k-points, spin-polarised): 2.7 min on 32 vCPUs (Intel Xeon)."]}}